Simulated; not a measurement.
{"material": "amorphous SiO₂/largely crystalline HfO₂ with an oxide layer of 50% Sm and 50% Sr", "family": "dipole layers between amorphous silica and largely crystalline hafnia", "design": {"dopant": "Sm", "codopant": "Sr", "share": 50}, "added_cations_1e14_per_cm2": {"Sm": 3.63, "Sr": 3.63}, "method": "Learned potentials made this structure. NEP89 quenched the two films, and PET-MAD relaxed them, and then, with every mass set to 25 u, melted the middle of the stack at 5000 K, held it at 3200 K for 4.5 ps, cooled it to 1400 K in 9 ps and then to 100 K, and relaxed it. r²SCAN in our DFT code at 500 eV (PAW, Γ point, dipole correction) then relaxed it for up to 12 steps, towards 0.12 eV/Å. Atoms tagged 0 stayed where the potentials put them, and those tagged 2 moved as one body. The undoped stacks' and crystalline oxides' values were calculated beforehand in our DFT code, with the same PAW files. A threshold shift is the vacuum step of a blank, which is the same stack with a layer of HfO₂, less this stack's. The learned potential is poor for open 4f shells, so it melted Y in place of Sm, and only the DFT relaxation tells the two apart. There Sm is trivalent, with its 4f electrons held in the core, so their levels are left out of the gap.", "check_against_measurements": "This method missed its check: for six elements, differences between mean shifts were 0.32 V off, where 0.25 was allowed and predicting no change gives 0.44. That supports a large change's direction, and not its size. The other quantities are unchecked. No measured shift was compared for Sm. Measured with Sr alone, in other stacks: the most negative of five caps of unknown dose (Kirsch et al., Applied Physics Letters, 2008), whose shifts were 0.25 to 0.6 V in size (Sivasubramani et al., VLSI Symposium 2007).", "limits": "There is no silicon channel, gate metal or fixed charge, and the layer was put at the interface by hand. The potentials have no explicit long-range electrostatics. PET-MAD's energies favour large dipoles more than r²SCAN's do, so it probably exaggerates differences between layers. The slab's free faces can set its gap. The melt's height is fixed by an assumed volume for each oxide, which the added thickness mostly repeats.", "note": "This is one small glass. Its step scatters from glass to glass by 0.6 to 1.2 V, depending on the layer, so only the mean of many is a prediction. A state's shares are as our DFT code divides it among the atoms, and another division would give other shares.", "caution": "Some of these results are doubtful; see the notes after them.", "zero_of_the_shifts": "The blank only adds HfO₂ to HfO₂, which should shift nothing, yet its vacuum step lies 0.26 ± 0.05 V from that of the stack with no layer, for an unknown cause. So the zero of these shifts is unsure by about that much, and those from the blank were mostly more negative than the measured ones.", "threshold_shift_of_all_cells_V": {"mean": -0.923, "standard_error": 0.067, "cells": 128, "mean_from_the_stack_with_no_layer": -0.659}, "r2SCAN": {"vacuum_step_hafnia_less_silica_eV": -0.783, "slab_gap_eV": 3.089, "highest_filled_state_shares": {"O": 0.93, "Si": 0.06, "Hf": 0.0, "Sm": 0.0, "Sr": 0.01}, "lowest_empty_state_shares": {"O": 0.4, "Si": 0.0, "Hf": 0.6, "Sm": 0.0, "Sr": 0.0}, "threshold_shift_V": -0.612, "largest_force_left_eV_per_angstrom": 0.047, "dopants": {"Sm": {"effective_coordination_number": 5.77, "oxygen_bond_angstrom": 2.344, "share_of_its_oxygens_on_Si": 0.28, "share_of_its_oxygens_on_Hf": 0.72}, "Sr": {"effective_coordination_number": 4.34, "oxygen_bond_angstrom": 2.497, "share_of_its_oxygens_on_Si": 0.64, "share_of_its_oxygens_on_Hf": 0.36}}, "Si_O_Si_bridges": 43, "oxygens_on_one_Si": 10, "O_O_bonds": 0}, "structure_from_the_learned_potentials": {"cell_angstrom": [10.5, 10.5, 29.0], "elements": "O O Si O Si O O O O O Si Si O O O O O O O Si O O Si O O O O O Si O O O O Si O Si O Si O O Si O O O Si O O O Si O Si Si Si Si Si O O O O O O O O O Si Si Si Si O Si O Si O O O Hf O O O O O O O Hf Hf O O O O O Hf Hf O O O O O O Hf Hf O O Hf O Hf O O Hf Hf O Hf Hf O O Hf O Hf O O Hf O O O O O O Hf O Hf O O Hf O O O Hf O Hf Hf O O Hf Hf O Sm O O Sm O O O O O Sr Sr O Sr Sm O Sm Sr O", "tags": "111011001000011111000100110010101011101010011011010000000011000001111111212212121112222111212211112111111221122112221222212122221122111211222112111111111111111111", "positions_angstrom": [[3.635, 2.468, 12.198], [10.148, 4.222, 9.287], [1.282, 0.684, 9.157], [2.556, 7.418, 8.595], [2.09, 1.92, 11.912], [5.668, 1.954, 15.0], [2.048, 0.667, 7.768], [3.734, 3.728, 5.834], [1.285, 9.65, 9.698], [0.396, 8.59, 7.55], [4.088, 7.032, 8.244], [5.14, 9.681, 6.715], [4.251, 5.845, 7.157], [1.692, 0.743, 12.911], [7.862, 1.546, 13.532], [1.01, 5.697, 12.16], [0.561, 7.258, 10.043], [2.964, 7.041, 11.284], [7.866, 5.01, 7.445], [4.957, 4.532, 6.518], [5.914, 10.472, 7.917], [8.173, 0.014, 9.311], [1.022, 4.642, 8.408], [4.654, 8.32, 7.454], [9.276, 4.396, 11.922], [7.561, 9.151, 12.405], [7.579, 8.41, 7.746], [7.849, 2.363, 8.184], [5.62, 0.425, 15.683], [9.134, 9.117, 5.673], [7.035, 0.356, 16.527], [1.551, 3.405, 7.496], [7.477, 4.242, 9.815], [1.189, 8.236, 8.898], [8.909, 2.241, 10.571], [1.615, 6.256, 10.783], [5.531, 7.441, 12.042], [7.139, 3.821, 8.264], [6.006, 3.27, 12.893], [9.204, 5.132, 5.302], [0.22, 4.38, 12.696], [6.347, 9.361, 5.64], [3.873, 10.435, 6.042], [1.997, 5.11, 9.631], [7.049, 8.033, 11.337], [7.524, 7.031, 5.559], [4.859, 6.568, 9.585], [1.044, 3.131, 12.085], [2.306, 0.413, 6.184], [2.008, 1.532, 10.317], [7.704, 5.474, 5.896], [7.001, 9.549, 8.74], [0.225, 5.644, 5.69], [2.143, 3.384, 5.954], [7.676, 8.526, 6.12], [5.615, 3.677, 7.735], [6.231, 4.824, 5.49], [2.024, 1.841, 5.451], [6.318, 9.003, 10.115], [10.331, 1.226, 8.693], [0.423, 7.21, 5.234], [0.58, 5.734, 7.283], [1.295, 9.807, 5.518], [1.266, 4.502, 5.125], [0.193, 8.676, 5.958], [4.498, 6.504, 11.173], [8.967, 3.914, 10.41], [8.813, 1.475, 9.139], [7.972, 6.913, 10.831], [6.921, 2.668, 14.128], [4.462, 5.001, 11.77], [4.441, 3.772, 12.827], [9.116, 6.899, 22.04], [0.606, 2.616, 16.603], [7.366, 9.652, 23.814], [5.619, 8.363, 23.434], [3.69, 0.268, 20.164], [2.121, 4.379, 21.85], [3.748, 8.21, 19.948], [3.87, 1.969, 23.873], [7.357, 5.476, 20.19], [4.204, 0.422, 16.467], [3.925, 6.012, 16.36], [9.122, 3.12, 23.438], [0.368, 0.535, 22.34], [5.624, 4.371, 21.854], [0.372, 1.969, 23.867], [2.151, 5.297, 18.245], [1.993, 0.485, 18.118], [8.899, 2.729, 18.062], [9.117, 8.364, 23.433], [9.195, 9.318, 19.769], [3.864, 9.653, 23.808], [7.368, 7.211, 23.861], [5.791, 5.3, 18.11], [3.894, 4.205, 14.286], [3.805, 2.963, 19.74], [7.567, 0.258, 20.227], [7.368, 5.78, 22.334], [7.339, 1.363, 18.546], [7.34, 2.915, 20.02], [0.357, 5.816, 16.53], [5.519, 9.186, 19.796], [5.543, 9.82, 14.516], [2.074, 9.425, 19.683], [3.865, 7.213, 23.86], [3.868, 4.408, 23.806], [2.179, 4.138, 19.83], [0.196, 1.551, 18.295], [0.364, 9.654, 23.805], [3.866, 5.782, 22.334], [7.324, 6.829, 18.221], [7.385, 8.231, 19.759], [7.372, 1.967, 23.875], [3.869, 0.535, 22.346], [0.37, 4.41, 23.802], [3.798, 6.724, 18.356], [5.622, 9.622, 21.856], [2.119, 6.902, 22.036], [5.622, 3.117, 23.441], [2.121, 1.649, 22.052], [0.32, 0.287, 20.152], [5.618, 6.896, 22.044], [0.406, 8.227, 19.976], [2.116, 9.625, 21.85], [9.12, 4.374, 21.851], [2.121, 3.121, 23.436], [5.621, 1.646, 22.059], [3.933, 1.42, 18.296], [0.488, 3.008, 19.623], [9.119, 1.65, 22.054], [7.37, 0.532, 22.347], [0.297, 5.502, 20.119], [5.469, 7.882, 18.139], [5.599, 0.241, 18.619], [2.117, 8.365, 23.43], [2.087, 7.909, 18.077], [5.674, 4.079, 19.734], [0.367, 5.784, 22.329], [7.373, 4.408, 23.809], [9.112, 9.625, 21.854], [9.0, 4.136, 19.728], [0.404, 6.697, 18.373], [0.369, 7.214, 23.856], [9.429, 4.142, 16.205], [0.191, 4.294, 14.295], [3.355, 3.015, 16.966], [5.199, 3.989, 16.317], [8.893, 5.364, 18.128], [9.274, 7.984, 18.051], [5.77, 2.664, 18.042], [9.154, 0.137, 18.118], [7.394, 3.82, 15.18], [5.92, 0.346, 12.323], [5.483, 7.458, 14.807], [10.199, 9.967, 15.077], [9.636, 0.033, 12.819], [2.115, 4.612, 15.961], [3.937, 5.511, 20.133], [8.664, 9.28, 16.277], [1.856, 0.626, 15.369], [7.389, 7.36, 16.276]]}, "structure_after_r2SCAN": {"cell_angstrom": [10.5, 10.5, 29.0], "elements": "O O Si O Si O O O O O Si Si O O O O O O O Si O O Si O O O O O Si O O O O Si O Si O Si O O Si O O O Si O O O Si O Si Si Si Si Si O O O O O O O O O Si Si Si Si O Si O Si O O O Hf O O O O O O O Hf Hf O O O O O Hf Hf O O O O O O Hf Hf O O Hf O Hf O O Hf Hf O Hf Hf O O Hf O Hf O O Hf O O O O O O Hf O Hf O O Hf O O O Hf O Hf Hf O O Hf Hf O Sm O O Sm O O O O O Sr Sr O Sr Sm O Sm Sr O", "tags": "111011001000011111000100110010101011101010011011010000000011000001111111212212121112222111212211112111111221122112221222212122221122111211222112111111111111111111", "positions_angstrom": [[3.564, 2.354, 12.065], [10.134, 4.227, 9.243], [1.221, 0.666, 9.108], [2.556, 7.418, 8.595], [1.992, 1.934, 11.801], [5.429, 1.785, 14.629], [2.048, 0.667, 7.768], [3.734, 3.728, 5.834], [1.267, 9.652, 9.695], [0.396, 8.59, 7.55], [4.088, 7.032, 8.244], [5.14, 9.681, 6.715], [4.251, 5.845, 7.157], [1.489, 0.781, 12.768], [7.737, 1.373, 13.348], [0.98, 5.768, 12.16], [0.574, 7.262, 10.042], [3.015, 6.99, 11.272], [7.866, 5.01, 7.445], [4.957, 4.532, 6.518], [5.914, 10.472, 7.917], [8.126, 0.03, 9.372], [1.022, 4.642, 8.408], [4.654, 8.32, 7.454], [9.242, 4.447, 11.848], [7.54, 9.004, 12.383], [7.579, 8.41, 7.746], [7.849, 2.363, 8.184], [5.368, 0.319, 15.427], [9.134, 9.117, 5.673], [6.756, 0.346, 16.304], [1.551, 3.405, 7.496], [7.449, 4.226, 9.81], [1.189, 8.236, 8.898], [8.965, 2.256, 10.535], [1.631, 6.264, 10.776], [5.59, 7.255, 11.97], [7.139, 3.821, 8.264], [5.953, 3.123, 12.58], [9.204, 5.132, 5.302], [0.187, 4.413, 12.582], [6.347, 9.361, 5.64], [3.873, 10.435, 6.042], [1.989, 5.11, 9.63], [7.08, 7.92, 11.267], [7.524, 7.031, 5.559], [4.909, 6.569, 9.526], [1.079, 3.247, 11.931], [2.306, 0.413, 6.184], [1.906, 1.582, 10.213], [7.704, 5.474, 5.896], [7.001, 9.549, 8.74], [0.225, 5.644, 5.69], [2.143, 3.384, 5.954], [7.676, 8.526, 6.12], [5.615, 3.677, 7.735], [6.231, 4.824, 5.49], [2.024, 1.841, 5.451], [6.307, 8.962, 10.096], [10.269, 1.146, 8.593], [0.423, 7.21, 5.234], [0.58, 5.734, 7.283], [1.295, 9.807, 5.518], [1.266, 4.502, 5.125], [0.193, 8.676, 5.958], [4.527, 6.396, 11.082], [8.956, 3.929, 10.357], [8.798, 1.469, 9.13], [8.038, 6.894, 10.654], [6.754, 2.494, 13.867], [4.431, 4.838, 11.448], [4.408, 3.672, 12.569], [8.789, 6.787, 21.796], [0.316, 2.497, 16.411], [7.039, 9.54, 23.569], [5.292, 8.251, 23.189], [3.387, 0.165, 19.921], [1.794, 4.267, 21.606], [3.439, 8.113, 19.721], [3.543, 1.857, 23.628], [7.037, 5.368, 19.951], [3.945, 0.328, 16.182], [3.656, 5.996, 16.147], [8.796, 3.008, 23.194], [0.041, 0.423, 22.095], [5.297, 4.259, 21.609], [0.045, 1.857, 23.623], [1.844, 5.223, 18.005], [1.7, 0.395, 17.878], [8.594, 2.622, 17.867], [8.79, 8.252, 23.188], [8.866, 9.219, 19.518], [3.536, 9.541, 23.564], [7.04, 7.1, 23.616], [5.453, 5.213, 17.932], [3.888, 4.264, 13.975], [3.457, 2.87, 19.444], [7.238, 0.15, 19.982], [7.041, 5.668, 22.089], [7.03, 1.26, 18.309], [7.017, 2.812, 19.8], [0.05, 5.852, 16.291], [5.209, 9.1, 19.556], [5.414, 9.637, 14.339], [1.766, 9.33, 19.44], [3.538, 7.102, 23.615], [3.541, 4.297, 23.561], [1.846, 4.058, 19.592], [-0.122, 1.437, 18.075], [0.037, 9.542, 23.56], [3.54, 5.67, 22.089], [7.018, 6.713, 18.033], [7.068, 8.131, 19.555], [7.045, 1.855, 23.63], [3.542, 0.423, 22.101], [0.043, 4.298, 23.557], [3.496, 6.649, 18.151], [5.295, 9.51, 21.611], [1.792, 6.79, 21.791], [5.296, 3.005, 23.196], [1.794, 1.537, 21.807], [0.002, 0.189, 19.908], [5.291, 6.784, 21.799], [0.086, 8.14, 19.727], [1.789, 9.513, 21.606], [8.793, 4.262, 21.606], [1.794, 3.009, 23.192], [5.294, 1.534, 21.814], [3.638, 1.324, 18.029], [0.178, 2.91, 19.389], [8.792, 1.538, 21.81], [7.043, 0.42, 22.102], [-0.0, 5.402, 19.896], [5.177, 7.796, 17.915], [5.287, 0.135, 18.361], [1.79, 8.254, 23.185], [1.785, 7.841, 17.853], [5.344, 3.959, 19.509], [0.04, 5.672, 22.084], [7.046, 4.296, 23.564], [8.785, 9.513, 21.609], [8.691, 4.014, 19.51], [0.089, 6.624, 18.151], [0.042, 7.102, 23.611], [9.143, 4.065, 15.99], [0.088, 4.219, 14.151], [3.091, 2.878, 16.649], [5.003, 3.929, 16.047], [8.625, 5.269, 17.946], [8.923, 7.882, 17.826], [5.468, 2.56, 17.823], [8.84, 0.027, 17.865], [7.153, 3.658, 14.92], [5.828, 0.149, 12.156], [5.183, 7.285, 14.623], [10.027, 9.863, 14.862], [9.559, -0.085, 12.611], [1.867, 4.592, 15.702], [3.602, 5.407, 19.912], [8.338, 9.144, 15.924], [1.598, 0.596, 15.215], [7.08, 7.07, 16.052]]}, "notes_on_the_results": {"known_limit": "Where our DFT code holds a lanthanide's 4f shell in the core, it uses pslibrary's PAW files with an added f projector. That projector was set by agreement with VASP, so a repeat in VASP isn't wholly independent. "}, "run_times": ["melt and quench of 2 cells with the learned potential PET-MAD, 64 runs (162 atoms): 2,085 to 5,682 s each on 4 vCPUs (AMD EPYC, Intel Xeon).", "r²SCAN relaxation in our DFT code, 128 runs (162 atoms): 158 to 825 s each on 16 vCPUs (AMD EPYC, Intel Xeon).", "HSE06 single point in our DFT code, 4 runs (162 atoms): 717 to 1,024 s each on 16 vCPUs (Intel Xeon)."]}